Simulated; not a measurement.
{"formula": "FeC6H2O4N2·2H2O", "space_group": "P-1", "property": "lattice thermal conductivity", "of": {"temperature_K": 300}, "method": {"name": "the phonons' Boltzmann equation with three-phonon, four-phonon and isotope scattering but none by spins, and wave-like tunnelling between branches, on forces from r²SCAN+rVV10", "program": "The DFT code, phono3py 4.13 and FourPhonon 1.3, with our own scripts for the force constants", "known_error": "In our tests near 300 K, some in PBEsol, crystals that were too anharmonic for this method or had imaginary modes came out at 0.3 to 4 times the measured value."}, "notes": ["The forces are those of the antiferromagnetic state that was calculated, at 0 K. Heat that the spins carry is left out, and so is their scattering of phonons. That scattering would lower the lattice's part, above all where the spins are disordered. In our test at 300 K, MnF₂, MnO and MnTe, and NiO and Fe₂O₃ with a U, came out at 0.7 to 1.4 times their measured conductivities, but Cr₂O₃ at 3.4 times.", "An element's sites are numbered in the order in which the structure lists them.", "Wavevectors q are in the reciprocal axes of the conventional cell.", "The remaining notes are on the crystal's structure and ground state.", "Without a U, the gap in r²SCAN+rVV10 of a compound with moments on an open d shell can be several times too narrow.", "r²SCAN+rVV10 can choose the wrong magnetic order, or give one to a crystal that really has none."], "caution": "Some of these results are doubtful; see the notes after them.", "structure": {"cell": {"a": 4.98, "b": 6.353, "c": 6.96, "alpha": 99.25, "beta": 103.41, "gamma": 111.9}, "sites": [["Fe", "1a", 0, 0, 0], ["C", "2i", 0.0964, 0.875, 0.3841], ["C", "2i", 0.1072, 0.8574, 0.5809], ["C", "2i", 0.2172, 0.7448, 0.2549], ["O", "2i", 0.1936, 0.7762, 0.0751], ["O", "2i", 0.3356, 0.6231, 0.328], ["O", "2i", 0.4326, 0.2899, 0.125], ["N", "2i", 0.0126, 0.9833, 0.6994], ["H", "2i", 0.2004, 0.7451, 0.6443], ["H", "2i", 0.4207, 0.6856, 0.9508], ["H", "2i", 0.4298, 0.4375, 0.1955]], "relaxed_in": "r²SCAN+rVV10", "starting_structure": "a measured one from the Crystallography Open Database"}, "values": {"conductivity_W_per_m_K": null}, "ground_state": {"method": "r²SCAN+rVV10", "program": "dft", "energy_above_hull_meV_per_atom": 147, "magnetic_order": "antiferromagnetic"}, "notes_on_the_results": {"notes": ["The conductivity isn't settled, since the calculation gives its phonons a mean width of 11.7% of their frequencies, which is too wide for the method, whose limit is 8%. That width may be the method's error, since the crystal has stiff bonds, with phonons up to 3504 cm⁻¹, and where such bonds swing, as in a molecular ion, this method can overstate four-phonon scattering. Without four-phonon scattering, whose calculated rates are unsure once they are so high, the mean width would be 3.1%. The fitted force constants give no imaginary phonon.", "Much of the heat would pass by tunnelling between modes, which this method overestimates in a crystal of weakly bound layers, chains or molecules. The solution itself came to 1.93 W/(m K), as a mean over directions. That and the figures below may be far off, and count as no values. In our tests, crystals that were too anharmonic mostly came out at 0.4 to 0.9 times their measured conductivities, but CuI at 4 times. The force constants were fitted to the forces in 70 randomly displaced supercells, with Born charges found by perturbation theory with PBEsol+U, on the crystal as relaxed in that, with a U of 3.5 eV on Fe.", "By direction, the solution came to 2.21 W/(m K) along a, 1.89 along b and 2.62 along c, and its principal values are 0.67, 1.64 and 3.49. The lowest lies 26° from the normal to b and c. The lowest isn't settled, since much of it is tunnelling between modes, which this method overestimates across weakly bound layers or chains. The middle principal value, 1.64, may be too high, since 41% of it is tunnelling between modes, which this method overestimates across weakly bound chains or molecules.", "The heat capacity is 2.10 MJ/(m³ K). In displacements as large as classical thermal motion's, the cubic forces are 13% of the harmonic ones. The strongest bonds set that figure, which says little of a loosely held atom. Over all the modes, most of which carry little heat, the phonons' widths are on average 11.7% of their frequencies, and would be 3.1% without four-phonon scattering. Four-phonon collisions make 38% of the scattering of those that carry the heat.", "Half of the heat is carried by phonons below 62 cm⁻¹, and nine tenths below 263, in a spectrum that reaches 3504 and whose widest gap runs from 1691 to 3168. Half is carried by free paths of over 11 nm, in modes that hold 0.67% of the heat capacity. Half is carried by phonons that are faster than 2.9 km/s, and half by those that live longer than 2.5 ps. These medians follow whichever modes still carry the heat, so more scattering can raise them.", "By frequency, in steps of 50 cm⁻¹ from zero, the shares of the heat are 43, 33, 4, 5, 3, 4 and 3%, with 4% above 350. By branch, counted from the lowest at each wavevector, the first 6 carry 19, 19, 37, 2, 1 and 1%, and the other 57 together 21%.", "These are the 8 modes with the largest shares of the heat on this mesh of 315 wavevectors, each with its number of equivalent wavevectors, its frequency, speed and lifetime, and their joint share: branch 3 at q = (1/9, 0, 0), ×2, 33 cm⁻¹, 6.1 km/s, 14 ps, 8.8%; branch 3 at q = (0, 1/7, 0), ×2, 40 cm⁻¹, 6.6 km/s, 4.7 ps, 3.6%; branch 3 at q = (0, 0, 1/5), ×2, 77 cm⁻¹, 7.6 km/s, 2.5 ps, 3.1%; branch 3 at q = (1/9, 1/7, −1/5), ×2, 80 cm⁻¹, 7.3 km/s, 3.3 ps, 2.8%; branch 1 at q = (0, 1/7, 0), ×2, 9 cm⁻¹, 2.9 km/s, 16 ps, 2.3%; branch 3 at q = (1/9, −1/7, 0), ×2, 58 cm⁻¹, 7.0 km/s, 2.4 ps, 2.1%; branch 2 at q = (0, 0, 1/5), ×2, 39 cm⁻¹, 3.6 km/s, 7.2 ps, 2.0%; branch 3 at q = (0, 1/7, −1/5), ×2, 72 cm⁻¹, 6.7 km/s, 2.2 ps, 2.0%. The modes nearest Γ also stand for the longer waves that the mesh misses, so their shares, and those of the lowest frequencies, depend on the mesh. The four-phonon rates are sampled at random, so the lifetime and share of a mode that is scattered mostly that way can be far off.", "It would be 58% higher without four-phonon scattering, the same with one isotope of each element, and the same by relaxation times. Tunnelling between modes gives 34% of it, or 0.65 W/(m K), which is left out of the shares of the heat above. Our own correction for the longest sound waves, which phono3py's mesh samples poorly, gives 12% of the conductivity. In grains of 100 nm, whose walls scatter every phonon, it is 1.73 W/(m K), or 90% as much. That includes 0.66 W/(m K) of tunnelling, which was calculated again with the walls' scattering added to the modes' widths. Of the heat in those grains, tunnelling aside, half is carried below 71 cm⁻¹ and nine tenths below 283, and the lowest three branches carry 71%. Tunnelling isn't calculated again for the mean values without four-phonon scattering and with one isotope of each element, but is held at 0.65 W/(m K).", "By the fitted force constants, the lowest optical mode at Γ is 116 cm⁻¹, with 64% of its kinetic energy on O (45% on O2), 22% on Fe and 12% on C; and the lowest mode of the waves that double the cell, at q = (0, 1/2, 0), is 27 cm⁻¹, with 33% of its kinetic energy on O (12% on O1 and 11% on O3), 28% on C, 25% on Fe and 12% on N. Under 40 cm⁻¹ the fit can be off by tens of cm⁻¹, and can hide a weak instability. A mode can be low because its atoms are heavy, so these shares needn't show which atom is held most loosely.", "At 300 K its phonons are strongly damped. Heat then also shifts their frequencies, which is left out, and can change the value by a third or more. The widths and the four-phonon share may be too high, and the conductivity too low, since the crystal has stiff bonds, with phonons up to 3504 cm⁻¹, and where such bonds swing, as in a molecular ion, this method can overstate four-phonon scattering. Hydrogen's zero-point motion is large, and its effect on the force constants is left out. In our test, r²SCAN gave LiH 1.5 times its measured conductivity, and NaH 3 times a pressed pellet's.", "A separate calculation of its harmonic spectrum, by frozen waves, found no imaginary mode at its own wavevectors.", "The remaining notes are on the crystal's structure and ground state.", "Its volume ends 8% smaller than in the measured structure from which it began. The calculation leaves out thermal and zero-point expansion."]}, "run_times": {"this_property": ["Drawing of randomly displaced supercells: 5 s on 4 vCPUs (AMD EPYC).", "r²SCAN+rVV10 single point, 74 runs (spin-polarised): from 48 s (126 atoms, 18 k-points) to 7.1 min (210 atoms, 40 k-points) on 16 vCPUs, summing to 2.7 h.", "PBEsol+U single point, 2 runs (42 atoms, 36 k-points, spin-polarised): 11 to 12 s each on 16 vCPUs (AMD EPYC).", "PBEsol+U search for the lowest filling of the orbitals (42 atoms, 8 k-points, spin-polarised, light settings): 27 s on 4 vCPUs (AMD EPYC).", "PBEsol+U relaxation, 3 runs (42 atoms, spin-polarised): from 30 s (48 k-points, 2 steps) to 3.2 min (48 k-points, 29 steps) on 16 vCPUs (AMD EPYC), summing to 4.4 min.", "PBEsol+U single point with band energies, 3 runs (42 atoms, 96 k-points, spin-polarised): from 29 s (bands at 30 k-points) to 53 s (bands at 117 k-points) on 16 vCPUs (AMD EPYC), summing to 1.9 min.", "PBEsol+U DFPT permittivity and Born charges with their ground state (42 atoms, 60 k-points, further k-points of its own for the field's response, spin-polarised): 3.0 min on 16 vCPUs (AMD EPYC).", "phono3py and FourPhonon, phonon Boltzmann transport with three-phonon scattering and randomly sampled four-phonon processes, after a fit of force constants to given forces (21 atoms, 315 three-phonon q-points): 17 min on 16 vCPUs (AMD EPYC).", "Together these used 50 vCPU-hours."]}}